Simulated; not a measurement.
{"formula": "DyNiSb", "space_group": "F-43m", "property": "lattice thermal conductivity", "of": {"temperature_K": 600}, "method": {"name": "the phonons' Boltzmann equation with three-phonon, four-phonon and isotope scattering, and wave-like tunnelling between branches, on forces from r²SCAN", "program": "Our DFT code, phono3py 4.13 and FourPhonon 1.3, with our own scripts for the force constants", "known_error": "In our test of r²SCAN near 300 K on 44 crystals that are bonded in three dimensions, it lay typically 13% above single crystals' measured values and 50% above polycrystals', and one in ten was off by a factor of 2."}, "notes": ["The conductivity is a mean over directions, for the perfect lattice as it is at 0 K, whether or not that survives to this temperature.", "The force constants were fitted to the forces in 78 randomly displaced supercells, with Born charges found by perturbation theory in our DFT code with r²SCAN.", "The strongest bonds set the cubic forces' share, which says little of a loosely held atom.", "The carriers' medians are weighted by the heat that each mode carries, and that of the free path needn't be the product of the other two. These medians follow whichever modes still carry the heat, so more scattering can raise them.", "Branches are counted from the lowest at each wavevector.", "The phonons' mesh has 4,913 wavevectors, and a listed mode's share of the heat is that of all its equivalent wavevectors together. The modes nearest Γ also stand for the longer waves that the mesh misses, so their shares, and those of the lowest frequencies, depend on the mesh.", "Tunnelling between branches is in the conductivity, and is left out of the shares of the heat and of the medians.", "The 4f levels of Dy, which scatter phonons and hold heat in a real crystal, are left out.", "Wavevectors q are in the reciprocal axes of the conventional cell.", "Our tests of these vibrations against measurement had no crystal with a partly filled 4f shell in the core.", "The values leave out spin–orbit coupling.", "The remaining notes are on the crystal's structure and ground state.", "Dy is calculated as trivalent, with its 4f electrons held in the core, so their moment and levels are left out. Its PAW file is pslibrary's, regenerated with an added f projector that was set by agreement with VASP.", "The ground state's values with spin–orbit coupling are our DFT code's without it, plus the changes that VASP finds in r²SCAN, since our DFT code can't add it with our PAW files that hold 4f electrons in the core."], "caution": "The crystal's structure or ground state is in some doubt; see the notes after the results.", "structure": {"cell": {"a": 6.309}, "sites": [["Dy", "4a", 0, 0, 0], ["Ni", "4c", 0.25, 0.25, 0.25], ["Sb", "4b", 0.5, 0.5, 0.5]], "relaxed_in": "r²SCAN", "starting_structure": "a measured one from the Crystallography Open Database"}, "values": {"conductivity_W_per_m_K": 4.4, "isotopically_pure_conductivity_W_per_m_K": 4.4, "conductivity_in_100_nm_grains_W_per_m_K": 3.5, "frequency_below_which_heat_is_carried_in_100_nm_grains_cm-1": {"50%": 80, "90%": 145}, "percent_of_heat_by_the_lowest_three_branches_in_100_nm_grains": 80, "lattice_thermal_diffusivity_mm2_per_s": 2.2, "isochoric_heat_capacity_MJ_per_m3_K": 1.96, "heat_carriers": {"median_free_path_nm": 14, "median_speed_km_per_s": 2.4, "median_lifetime_ps": 6.4, "percent_of_heat_capacity_that_carries_half_the_heat": 3.2}, "frequency_below_which_heat_is_carried_cm-1": {"50%": 71, "90%": 143}, "percent_of_heat_by_frequency_cm-1": {"0 to 20": 4, "20 to 40": 17, "40 to 60": 21, "60 to 80": 16, "80 to 100": 10, "100 to 120": 13, "120 to 140": 6, "140 to 160": 12, "over 160": 1}, "percent_of_heat_by_branch": {"1": 20, "2": 25, "3": 39, "4": 9, "5": 5, "6": 2, "7 to 9": 1}, "modes_that_carry_the_most_heat": [{"branch": 3, "at": "q = (3/17, 1/17, 1/17)", "equivalent_wavevectors": 24, "frequency_cm-1": 47, "speed_km_per_s": 4.5, "lifetime_ps": 19, "percent_of_heat": 3.7}, {"branch": 3, "at": "q = (1/17, 1/17, 1/17)", "equivalent_wavevectors": 8, "frequency_cm-1": 23, "speed_km_per_s": 4.3, "lifetime_ps": 38, "percent_of_heat": 3.2}, {"branch": 3, "at": "q = (2/17, 2/17, 0)", "equivalent_wavevectors": 12, "frequency_cm-1": 39, "speed_km_per_s": 4.3, "lifetime_ps": 26, "percent_of_heat": 2.5}, {"branch": 2, "at": "q = (5/17, 3/17, 1/17)", "equivalent_wavevectors": 48, "frequency_cm-1": 51, "speed_km_per_s": 2.8, "lifetime_ps": 14, "percent_of_heat": 1.8}, {"branch": 3, "at": "q = (2/17, 2/17, 2/17)", "equivalent_wavevectors": 8, "frequency_cm-1": 46, "speed_km_per_s": 4.2, "lifetime_ps": 26, "percent_of_heat": 1.4}, {"branch": 3, "at": "q = (4/17, 2/17, 0)", "equivalent_wavevectors": 24, "frequency_cm-1": 62, "speed_km_per_s": 4.2, "lifetime_ps": 8.6, "percent_of_heat": 1.4}, {"branch": 3, "at": "q = (2/17, 0, 0)", "equivalent_wavevectors": 6, "frequency_cm-1": 30, "speed_km_per_s": 4.7, "lifetime_ps": 20, "percent_of_heat": 1.4}, {"branch": 1, "at": "q = (1/17, 1/17, 1/17)", "equivalent_wavevectors": 8, "frequency_cm-1": 15, "speed_km_per_s": 2.8, "lifetime_ps": 38, "percent_of_heat": 1.3}], "heat_capacity_weighted_anharmonic_linewidth_percent_of_frequency": 2.4, "cubic_forces_at_classical_thermal_displacements_percent_of_harmonic": 20, "four_phonon_percent_of_heat_carrying_phonons_scattering": 14, "tunnelling_percent_of_conductivity": 3}, "ground_state": {"method": "r²SCAN", "program": "our DFT code", "energy_above_hull_meV_per_atom": 0, "magnetic_order_without_4f_moments": "none"}, "notes_on_the_results": {"notes": ["The conductivity would be 20% higher without four-phonon scattering, and 2% lower in the relaxation-time approximation.", "Our own correction for the longest sound waves, which phono3py's mesh samples poorly, gives 5% of the conductivity.", "The grains' walls are taken to scatter every phonon. The conductivity in grains includes 0.11 W/(m K) of tunnelling, which was calculated again with the walls' scattering added to the modes' widths.", "By the fitted force constants, the lowest optical mode at Γ is 162 cm⁻¹, with 63% of its kinetic energy on Sb and 35% on Dy; and the lowest mode of the waves that double the cell, at X, is 83 cm⁻¹, moving the atoms mostly along the wavevector, with 63% of its kinetic energy on Dy and 37% on Sb. A mode can be low because its atoms are heavy, so these shares needn't show which atom is held most loosely.", "A separate calculation of its harmonic spectrum, by frozen waves, found no imaginary mode at its own wavevectors.", "The remaining notes are on the crystal's structure and ground state.", "Learned potentials relaxed some other structures of this formula and put them higher, and DFT didn't calculate them, so one may still be lower.", "Without spin–orbit coupling, a narrow gap in r²SCAN of a compound of Sb, Te, Hg or Tl can be too wide as well as too narrow."]}, "run_times": {"this_property": ["Drawing of randomly displaced supercells: 1 s on 4 vCPUs (Intel Xeon).", "Our DFT code, r²SCAN single point, 82 runs: from 14 s (18 atoms, 48 k-points) to 69 s (30 atoms, 80 k-points) on 16 vCPUs, summing to 43 min.", "Our DFT code, r²SCAN DFPT permittivity and Born charges with their ground state (3 atoms, 7×7×7 k-mesh, 10×10×10 non-uniform k-mesh for the field's response in a reduced basis): 78 s on 4 vCPUs (Intel Xeon).", "phono3py and FourPhonon, phonon Boltzmann transport with three-phonon scattering and randomly sampled four-phonon processes, after a fit of force constants to given forces (3 atoms, 4,913 three-phonon q-points): 93 s on 16 vCPUs (Intel Xeon).", "Together these used 12 vCPU-hours."]}}